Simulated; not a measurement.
{"formula": "AgAl(SO4)2", "space_group": "C2/m", "property": "surface energy and band edges", "of": {"face": "(1 1 0)", "termination": "half a plane of O, with S at 1.48 Å, half a plane of O at 1.77 Å and 2 O at 2.03 Å beneath it as cut"}, "method": {"name": "r²SCAN on a slab, with HSE06 for the band edges that are marked so", "program": "dft", "known_error": "In our tests on ten faces, ionisation energies were on average 0.4 eV off in HSE06 and 0.8 in r²SCAN, and up to 1.1 and 1.7 too low (MgO), and seven faces' affinities 0.3 and 0.4 eV off on average, and up to 0.9 and 1.2; the surface energy is untested."}, "notes": ["The band edges are the crystal's own, and leave out the face's states in the gap.", "The cut isn't flat, but goes round some atoms.", "The cut breaks 5.9 Ag–O (2.65 Å) and 5.9 Al–O (1.91 Å) bonds per nm², for the two new faces together.", "The slab is bare and stoichiometric. A learned potential (PET-OMat) chose its cut and starting positions, from which r²SCAN relaxed it, with its middle held. A reconstruction may have been missed.", "The remaining notes are on the crystal's structure and ground state.", "r²SCAN puts Cu's and Ag's filled d levels too high, so such a compound's gap is typically 0.8 to 1.5 eV too narrow, and can close."], "values": {"surface_energy_J_per_m2": 0.71, "ionisation_energy_eV": 9.11, "electron_affinity_eV": 5.0, "ionisation_energy_hse06_eV": 10.19, "electron_affinity_hse06_eV": 4.6, "gap_at_face_eV": 3.75, "filled_surface_states_above_valence_top_eV": 0.36, "tensile_surface_stress_averaged_over_directions_N_per_m": 0.6, "outer_atoms_move_out_from_slab_middle_A": {"O": -0.01}}, "structure": {"cell": {"a": 7.917, "b": 5.048, "c": 7.249, "beta": 88.93}, "sites": [["Ag", "2a", 0, 0, 0], ["Al", "2c", 0, 0, 0.5], ["S", "4i", 0.3564, 0, 0.29], ["O", "4i", 0.2275, 0, 0.4394], ["O", "4i", 0.2888, 0, 0.1065], ["O", "8j", 0.0347, 0.2613, 0.6851]], "relaxed_in": "r²SCAN", "starting_structure": "a calculated one, made by putting other elements into a structure from the Materials Project or the Crystallography Open Database and relaxing it with the learned potential PET-OMat", "slab": {"atoms": 60, "thickness_A": 21.3, "surface_cell": {"a": 4.69, "b": 7.25, "gamma": 89.1}}}, "ground_state": {"method": "r²SCAN", "program": "dft", "energy_above_hull_meV_per_atom": 5, "magnetic_order": "none"}, "run_times": {"this_property": ["The learned potential PET-OMat, first guess at the structure, which DFT may not use (12 atoms): 9 s on 4 vCPUs (AMD EPYC).", "The learned potential PET-OMat, screening and relaxations of candidate slabs, 3 runs (at most 128 atoms): from 2.3 min (1 face) to 12 min (13 faces) on 16 vCPUs (AMD EPYC), summing to 20 min.", "r²SCAN relaxation in a fixed cell, 6 runs (cell with vacuum): from 30 s (36 atoms, 12 k-points, 9 steps) to 2.0 min (144 atoms, 4 k-points, 8 steps) on 16 vCPUs (Intel Xeon), summing to 7.3 min.", "r²SCAN single point, 7 runs (cell with vacuum): from 10 s (48 atoms, 6 k-points) to 69 s (144 atoms, 9 k-points) on 16 vCPUs, summing to 3.9 min.", "r²SCAN single point, 4 runs: from 10 s (12 atoms, 90 k-points) to 32 s (36 atoms, 6 k-points, cell with vacuum) on 4 vCPUs (Intel Xeon), summing to 90 s.", "r²SCAN single point with band energies, 3 runs (cell with vacuum): from 48 s (60 atoms, 15 k-points, bands at 29 k-points) to 2.0 min (72 atoms, 12 k-points, bands at 29 k-points) on 16 vCPUs, summing to 4.5 min.", "r²SCAN single point with band energies, 2 runs (12 atoms, 48 k-points, bands at 1 k-point): 9 s each on 4 vCPUs (Intel Xeon).", "HSE06 single point with band energies (12 atoms, 48 k-points, bands at 1 k-point): 11 s on 16 vCPUs (Intel Xeon).", "HSE06 single point, 2 runs (6 k-points, cell with vacuum): 40 s (48 atoms) and 72 s (36 atoms) on 16 vCPUs.", "Together these used 10 vCPU-hours.", "These runs were for 3 cuts of its faces together."]}}